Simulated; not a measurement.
{"formula": "TlPb2PuCl8", "space_group": "Pmmm", "property": "effective masses", "method": {"name": "r²SCAN+rVV10 without spin–orbit coupling or phonons, as the bare bands' conductivity masses, averaged over each edge's carriers at 300 K", "program": "The DFT code and BoltzTraP2 26.3.1"}, "notes": ["A carrier's mass is the harmonic mean over directions.", "The distance to the next band is the least at one k-point, among the states within 0.1 eV of the edge.", "A density-of-states mass is that of one band with both spins which would hold as many carriers.", "The moments are held in their order, which a real crystal may have lost at 300 K. Another order, even of nearly the same energy, can halve or double a heavy mass.", "Values are capped at 50 mₑ. A heavier mass is only rough, and the interpolation's noise can make it far too light.", "In reality an actinide's 5f bands are much changed by spin–orbit coupling and by correlation, which are left out, so the figures for any edge that is made of them are only a rough guide.", "Coordinates of k are in the reciprocal axes of the conventional cell.", "The remaining notes are on the crystal's structure and ground state.", "A partly filled 5f shell has several states in r²SCAN, and a calculation can end in one that is up to 0.1 eV per atom above the lowest, with another gap and another ranking of the magnetic orders.", "r²SCAN puts the filled 5f levels of plutonium too high and the empty ones too low, so the real gap may be much wider than r²SCAN's, as it was by 1.5 to 2 eV in our tests of three dioxides.", "r²SCAN+rVV10 can choose the wrong magnetic order, or give one to a crystal that really has none."], "caution": "Some of these results are doubtful; see the notes after them.", "structure": {"cell": {"a": 4.977, "b": 7.041, "c": 9.696}, "sites": [["Tl", "1a", 0, 0, 0], ["Pb", "2t", 0.5, 0.5, 0.2404], ["Pu", "1c", 0, 0, 0.5], ["Cl", "2o", 0.5, 0.2668, 0], ["Cl", "2p", 0.5, 0.2248, 0.5], ["Cl", "4u", 0, 0.2532, 0.2759]], "relaxed_in": "r²SCAN+rVV10", "starting_structure": "a calculated one from the Alexandria database"}, "values": {"electron_mass_mₑ": "over 50", "electron_masses_by_direction_mₑ": {"along a": 31, "along b": "over 50", "along c": "over 50"}, "electron_density_of_states_mass_mₑ": 11, "effective_density_of_conduction_states_at_300_K_per_cm3": 8.6e+20, "conduction_bottom_at": "zone-boundary point k = (0.5, 0, 0)", "distance_to_the_next_conduction_band_of_its_spin_eV": 0.04, "distance_to_the_conduction_bottom_of_the_other_spin_eV": 1.26, "hole_mass_mₑ": 9.6, "hole_masses_by_direction_mₑ": {"along a": 3.3, "along b": "over 50", "along c": "over 50"}, "hole_density_of_states_mass_mₑ": 6.3, "effective_density_of_valence_states_at_300_K_per_cm3": 4e+20, "valence_top_at": "zone-boundary point k = (0, 0.5, 0)", "distance_to_the_next_valence_band_of_its_spin_eV": 0.26, "distance_to_the_valence_top_of_the_other_spin_eV": 0.93}, "ground_state": {"method": "r²SCAN+rVV10", "program": "dft", "energy_above_hull_meV_per_atom": 53, "magnetic_order": "ferromagnetic", "kind_of_order_is_decided_in_this_method": false}, "notes_on_the_results": {"notes": ["Electrons, whose edge lies at the zone-boundary point k = (0.5, 0, 0): 31.1 mₑ along a, 85 along b and 110 along c, with a harmonic mean of 57. Their density-of-states mass, that of one band with both spins which would hold as many carriers as all their valleys do, is 10.6 mₑ. At the edge's own wavevector, the next band of its spin lies 0.38 eV higher. Among the states within 0.1 eV of the edge, that vertical distance falls to about 0.04 eV. The other spin's edge lies about 1.26 eV higher.", "Holes, whose edge lies at the zone-boundary point k = (0, 0.5, 0): 3.31 mₑ along a, 100 along b and 1600 along c, with a harmonic mean of 9.60. Their density-of-states mass, that of one band with both spins which would hold as many carriers as all their valleys do, is 6.28 mₑ. At the edge's own wavevector, the next band of its spin lies 0.40 eV lower. Among the states within 0.1 eV of the edge, that vertical distance falls to about 0.26 eV. The other spin's edge lies about 0.93 eV lower.", "HSE06 puts the valence top at zone-boundary point k = (0.5, 0.5, 0.5), so the holes' masses may differ from these.", "The gap of these bands, 0.90 eV, is well under HSE06's, 3.16, so their edges may be other states than the real ones, or have other shapes.", "The remaining notes are on the crystal's structure and ground state.", "The crystal's relaxation moved far from the starting structure.", "The crystal's relaxation began in space group P2/m with 12 atoms in the primitive cell, and ended within 0.03 Å of the higher symmetry of space group Pmmm.", "The ground state's moments on plutonium are the spins alone, without the orbital moments that spin–orbit coupling brings. The real moments on plutonium, and their order, may be quite different, or they may vanish.", "The magnetic order is undecided, since the lowest states are too close to rank with confidence."], "on_the_method": {"known_error": "We have no test on magnets or on bands as narrow as its electrons' and holes', whose masses depend strongly on the functional, and whose real carriers often hop as small polarons."}}, "run_times": {"this_property": ["r²SCAN+rVV10 single point with band energies, 4 runs (12 atoms, 120 k-points, spin-polarised): from 62 s to 2.8 min (both of those: bands at 320 k-points) on 16 vCPUs, summing to 6.6 min.", "BoltzTraP2, band interpolation and Boltzmann transport (12 atoms, 5 bands, 146 irreducible k-points): 4 s on 4 vCPUs (AMD EPYC).", "Together these used 1.8 vCPU-hours."]}}